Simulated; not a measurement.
{"material": "amorphous Al₀.₅Si₀.₅N₁.₁₇ on 4H-SiC", "family": "amorphous insulators on GaN and silicon carbide", "design": {"channel": "4H-SiC", "host": "Al", "guest": "Si", "share": 0.5, "nitrogen": 1}, "what": "band alignment of amorphous Al₀.₅Si₀.₅N₁.₁₇ on 4H-SiC(0001)", "method": "The line-up is the mean of 10 stacks in r²SCAN, and the insulator's edges are the median of 5 vibrating cells in dielectric-dependent PBE0. All were quenched with the learned potential PET-MAD. The channel's edges are HSE06's, with spin–orbit coupling. The code is our DFT code, but for the channel's lattice and spin–orbit shift and the permittivity, which are VASP's. The interfaces are abrupt, with no interlayer. A stack has a gap if r²SCAN gives it over 0.3 eV at its one k-point. The others are averaged in, and the barriers are unsound if they are the majority. The optical permittivity is from r²SCAN in VASP.", "check_against_measurements": {"summary": "Barriers for holes were compared with 18 photoemission values from three groups, mostly of simple oxides on GaN. A change of insulator within one group's values was 0.63 eV off, against 1.03 eV for predicting no change, but among the metal oxides alone it was hardly better than predicting no change. Barriers for electrons failed the same check (1.6 eV off, no better than no change), and oxynitrides, the interface's own dipole and the other properties are unchecked.", "properties": {"barrier for holes": {"bar": "missed, with an error in a change of 0.63 eV, where 0.5 was allowed and predicting no change gives 1.03", "least_change_taken_as_resolved": "0.65 eV"}}, "failed": {"barrier for electrons": "an error in a change of 1.63 eV, against a bar of 0.50 and 1.60 for predicting no change"}}, "known_limit": "Against 12 measured cases on GaN and SiC, ten of this method's conduction edges were within about 0.8 eV, as often high as low. MgO's was about 3 eV too low, and that of an oxide of Al and Ti 1.5 eV too high. So a change in the barrier for electrons between insulators was no better than predicting none.", "caveats": ["By our own rule, a cell is partly crystallised if its cations' strongest Bragg peak is over half a perfect crystal's. Glassy ones have 0.15 to 0.4 of it, and some lie between.", "The hybrid's gaps of these glasses can miss those of real films by about 2 eV either way. Silica's is 9.9 eV against a measured 8.9 (Afanas'ev and Stesmans, 2000), and MgO's barriers on GaN are 2.3 eV for holes and 0.1 for electrons, against a measured 1.2 and 2.8 (Supardan and colleagues, 2019)."], "percent_of_stacks_with_a_gap": 100.0, "channel_gap_ev": 3.137, "values": {"electron_barrier_ev": 1.142, "hole_barrier_ev": -0.016, "insulator_gap_ev": 4.263, "density_g_cm3": 2.8, "optical_permittivity": 3.955}, "standard_errors_of_sampling": {"electron_barrier_ev": 0.175, "hole_barrier_ev": 0.164, "insulator_gap_ev": 0.143, "density_g_cm3": 0.049, "optical_permittivity": 0.074}, "partly_crystallised_but_counted_with_the_rest": {"stacks": "2 of 10", "cells_of_the_glass": "0 of 5"}, "definitions": "The barrier for holes is the channel's valence edge less the insulator's, and that for electrons is the insulator's conduction edge less the channel's. By our own rule, the glass's valence edge passes over one filled level for every 20 anions, which in oxides usually puts it 0.2 to 0.7 eV under the highest, and with nitrogen can put it further. Its conduction edge passes over up to as many empty levels that are spread over fewer than ten atoms.", "run_times": ["r²SCAN and HSE06 on the channel's crystal in our DFT code (8 atoms): 8 s on 16 vCPUs (Intel Xeon).", "melt, quench and vibrations of the glass with PET-MAD, 6 runs (130 atoms): 1,259 to 3,785 s each on 4 vCPUs (AMD EPYC, Intel Xeon).", "r²SCAN relaxation of the glass in our DFT code, 5 runs (130 atoms): 117 to 394 s each on 16 vCPUs (AMD EPYC, Intel Xeon).", "levels of the glass in our DFT code, once with HSE06 and twice with dielectric-dependent PBE0, 5 runs (130 atoms): 137 to 277 s each on 16 vCPUs (AMD EPYC, Intel Xeon).", "r²SCAN relaxation of the glass in our DFT code, with no result: 255 s on 16 vCPUs (Intel Xeon).", "melt and quench of the insulator on the channel with PET-MAD, 10 runs (306 atoms): 851 to 1,942 s each on 16 vCPUs (AMD EPYC, Intel Xeon).", "r²SCAN relaxation of the stack in our DFT code, 10 runs (402 atoms): 151 to 547 s each on 16 vCPUs (AMD EPYC, Intel Xeon)."]}